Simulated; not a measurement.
{"formula": "Ta2FePtSn2", "space_group": "I-42d", "property": "point defect", "of": {"defect": "B on Sn's site"}, "method": {"name": "r²SCAN supercell at one k-point, searched from several starting structures in PBEsol, corrected for its size, and set against HSE06's band edges", "program": "VASP 6.6.1, with our DFT code for the band edges and the permittivity, and pydefect 0.10.1 for the correction", "known_error": "Twenty-four acceptors' levels were 0.26 eV from measured ones on average, and mostly too deep; formation energies were 0.5 eV off for Schottky and Frenkel pairs, nearly all in halides, and a like calculation of neutral oxygen vacancies was 0.8 eV off."}, "notes": ["Charges from +1 to −1 were calculated, in a supercell of 60 atoms whose images lie 11.4 Å apart. There, at one mean-value k-point, away from Γ, VASP relaxed eleven defect structures with PBEsol, and then, with r²SCAN, the best at each charge that the defect held. A relaxation stops, often at its first step in the second functional, once it is predicted to gain under 4 meV more in the first or 8 meV in the second, and that gain is counted. One that runs out of steps may have up to 50 meV left. The size correction (after Kumagai and Oba) uses a static permittivity of 31 to 32 by axis.", "This method has missed carriers that trap themselves on low-spin Co in its oxides, so it may miss one on Fe and Pt here, and a level near a band edge may in truth be deeper.", "The remaining notes are on the crystal's structure and ground state.", "r²SCAN puts the magnetic metals Cr, Fe and Co too low in energy beside many of their compounds, so one that has been made can seem unstable, most of all where that element is among its competing phases.", "In an intermetallic compound, boride, carbide or silicide of a transition metal, the gap in r²SCAN can be too wide as well as too narrow."], "caution": "Some of these results are doubtful; see the notes after them.", "structure": {"cell": {"a": 6.107, "c": 12.094}, "sites": [["Ta", "8d", 0.2348, 0.25, 0.125], ["Fe", "4a", 0, 0, 0], ["Pt", "4b", 0, 0, 0.5], ["Sn", "8d", 0.7638, 0.25, 0.125]], "relaxed_in": "r²SCAN", "starting_structure": "a calculated one from the Open Quantum Materials Database"}, "values": {"host_band_gap_eV": 1.4, "stable_charges": [0, -1], "further_charges_may_be_stable": true, "transition_levels": [{"charges": "0/-1", "above_valence_band_eV": 0.07, "below_conduction_band_eV": 1.33, "kind": "probably a shallow acceptor"}], "formation_energy_with_fermi_level_at_valence_band_top_eV": {"0": 4.51, "-1": 4.58}, "formation_energy_with_fermi_level_in_mid_gap_eV": 3.88, "growth_for_these_energies": {"favours_the_defect": "most", "chemical_potentials_from_elements_at_0_K_eV": {"B": -1.57, "Sn": 0.0}, "in_equilibrium_with": ["elemental Sn", "solid Ta₄Pt₅Sn₅ from OQMD", "solid TaFe₂ from the Materials Project", "solid Ta₂FeB₂"]}, "unpaired_electrons": {"0": 1, "-1": 0}}, "ground_state": {"method": "r²SCAN", "program": "our DFT code", "energy_above_hull_meV_per_atom": 9, "magnetic_order": "none"}, "notes_on_the_results": {"notes": ["Aligned by the mean electrostatic potential, HSE06's valence-band top lies 0.26 eV below r²SCAN's, and its conduction-band bottom 0.13 eV above r²SCAN's, whose gap is 1.01 eV with the supercell's settings. These values leave out spin–orbit coupling, which narrows the ground state's gap by 0.05 eV. Unless it is said below, a deep level stays put while those edges move, so its depth changes by that edge's shift.", "At a charge of 0 the hole has a wide orbital made of the band's own states, so that hole's energy is counted from the valence-band top, and moves with it from r²SCAN to HSE06.", "At a charge of −1, it has 2 Fe at 2.35 to 2.39 Å, 5 Ta at 2.55 to 2.95 Å and 2 Pt at 2.65 Å, where Sn had 2 Fe at 2.59 Å, 2 Pt at 2.69 Å and 5 Ta at 2.88 to 3.05 Å. At a charge of 0, with one unpaired electron and 49% of the atoms' spin on two Fe, it has 2 Fe at 2.26 Å, 5 Ta at 2.43 to 3.23 Å and 1 Pt at 2.52 Å, where Sn had 2 Fe at 2.59 Å, 2 Pt at 2.69 Å and 5 Ta at 2.88 to 3.05 Å (of which 1 Pt is now 3.12 Å away), and lies 0.5 Å off the site.", "These further numbers aren't settled. A state at a charge of +1 isn't counted, since a carrier is too loosely held for this method to be trusted on its energy. If it is counted, then by r²SCAN's own states, at +1, 0 and −1, (+1/0) lies 0.03 eV above the valence-band top. A carrier in a wide orbital is counted from its band edge there, and moves with it from r²SCAN to HSE06. The energy of so spread a hole depends on the cell. At its one k-point, the perfect crystal's highest filled level lies 0.23 eV below the valence-band top.", "The level (0/−1) is probably shallow, since nearly all of its depth is the correction for the cell's size. Only the nearest neighbours are listed, so longer bonds may be left out. HSE06 may make the gap of a non-magnetic compound of Fe far too wide, as it does pyrite's by over 1 eV, so levels may lie nearer one edge or both than is given. The edges' error also passes into the formation energies of charged states, and of those with a shallow or localised carrier.", "The remaining notes are on the crystal's structure and ground state.", "The crystal lies 9 meV per atom above another structure of this formula, one from our own calculations in space group R3m."]}, "run_times": {"this_property": ["Our DFT code, r²SCAN single point (12 atoms, 75 k-points): 12 s on 4 vCPUs (AMD EPYC).", "Our DFT code, HSE06 single point with band energies (12 atoms, 75 k-points, bands at 3 k-points): 88 s on 16 vCPUs (AMD EPYC).", "Our DFT code, r²SCAN single point with band energies (12 atoms, 75 k-points, bands at 4 k-points): 9 s on 4 vCPUs (AMD EPYC).", "Our DFT code, r²SCAN DFPT Γ-point phonons, permittivity and Born charges with their ground state (12 atoms, 5×5×5 k-mesh, further k-points of its own for the field's response): 99 s on 16 vCPUs (AMD EPYC).", "pydefect, finite-size charge corrections, 11 runs: 2 s each on 4 vCPUs, summing to 22 s.", "Its runs, timed or not, include those on the perfect crystal, and any on an element, but not those behind its hull of competing phases."]}}